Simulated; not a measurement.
{"formula": "ZrSn3F10", "space_group": "Cmcm", "property": "band gap", "method": {"name": "HSE06, without phonons or spin–orbit coupling, but for the values that name the coupling", "program": "dft"}, "notes": ["HSE06's band edges were sought on its k-mesh, at points where the ground state's bands lie at or near their edges, and where its own levels pointed to a narrower gap. So a place that symmetry doesn't fix is usually taken from those bands, and is only rough.", "The change that spin–orbit coupling makes to the gap is from HSE06 made self-consistent with it.", "Coordinates of k are in the reciprocal axes of the conventional cell."], "structure": {"cell": {"a": 11.414, "b": 12.506, "c": 5.846}, "sites": [["Zr", "4c", 0, 0.1822, 0.25], ["Sn", "4c", 0, 0.6359, 0.25], ["Sn", "8g", 0.2173, 0.9127, 0.25], ["F", "8e", 0.3292, 0, 0], ["F", "8f", 0, 0.1008, 0.5426], ["F", "8g", 0.1582, 0.0861, 0.25], ["F", "16h", 0.109, 0.2804, 0.0284]], "relaxed_in": "r²SCAN", "starting_structure": "a guess, made by putting other elements into another crystal's structure, and relaxing or resizing it with learned potentials"}, "values": {"band_gap_eV": 5.12, "gap_type": "indirect, but nearly direct", "valence_top_at": "zone-boundary point k = (0, 1, 0)", "conduction_bottom_at": "near k = (0, 0.33, 0)", "least_direct_gap_eV": 5.15, "least_direct_gap_at": "near k = (0, 0.33, 0)", "band_gap_with_spin_orbit_eV": 5.09, "least_direct_gap_with_spin_orbit_eV": 5.12}, "ground_state": {"method": "r²SCAN", "program": "dft", "energy_above_hull_meV_per_atom": 68, "band_gap_eV": 4.32, "band_gap_with_spin_orbit_eV": 4.29, "magnetic_order": "none"}, "notes_on_the_results": {"on_the_method": {"known_error": "In our tests on ten ionic halides to which it gave 4 to 6 eV, HSE06 was 1.1 to 2.6 eV narrower than the measured band gap."}}, "run_times": {"this_property": ["HSE06 single point with band energies, 2 runs (28 atoms, bands at 1 k-point): 14 s (8 k-points) and 20 s (16 k-points) on 16 vCPUs (AMD EPYC).", "HSE06+SOC single point with band energies (28 atoms, 8 k-points, bands at 1 k-point): 44 s on 32 vCPUs (AMD EPYC).", "Together these used 33 vCPU-minutes."]}}